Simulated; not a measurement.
{"formula": "MgAg3Zn2", "space_group": "Cmmm", "property": "Bader charges", "method": {"name": "r²SCAN, with Bader's analysis of the density", "program": "our DFT code", "known_error": "In our tests on over 100 crystals, our DFT code's and VASP's mean charges of an element differed by 0.01 e in the median, and by about 0.3 e at most, in perchlorates, where our DFT code's match a calculation with all the electrons."}, "notes": ["Sites are numbered by element in the order of the structure's list, and are given only where an element's atoms differ by 0.05 e or more.", "A Bader charge is not an oxidation state: in a salt it's usually smaller, and in an alloy it also counts how the atoms share the space.", "Our own script averages the atoms' charges, and gives any maximum of the density on a bond between two like atoms of a non-metal or metalloid to those atoms.", "Electrons between the atoms, as in an electride, count as an atom's unless the density has a maximum there."], "values": {"mean_charges_e": {"Mg": 1.57, "Ag": -0.67, "Zn": 0.21}, "charges_of_unlike_sites_e": {"Ag1": -0.92, "Ag2": -0.54}, "mean_basin_volumes_Å3": {"Mg": 5.9, "Ag": 21.1, "Zn": 14.1}}, "structure": {"cell": {"a": 4.502, "b": 13.423, "c": 3.226}, "sites": [["Mg", "2a", 0, 0, 0], ["Ag", "2c", 0.5, 0, 0.5], ["Ag", "4j", 0, 0.1752, 0.5], ["Zn", "4i", 0, 0.339, 0]], "relaxed_in": "r²SCAN", "starting_structure": "a calculated one from the Alexandria database"}, "ground_state": {"method": "r²SCAN", "program": "our DFT code", "energy_above_hull_meV_per_atom": 17, "magnetic_order": "none"}, "run_times": {"this_property": ["Our DFT code, r²SCAN single point with Bader charges (6 atoms, 864 k-points): 17 s on 4 vCPUs (AMD EPYC)."]}}